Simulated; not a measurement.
{"formula": "C13H21NO3", "space_group": "P2_1", "property": "spin–orbit splittings at the band edges", "method": {"name": "r²SCAN with spin–orbit coupling", "program": "dft", "known_error": "In our tests on 11 semiconductors with no atom heavier than tellurium, r²SCAN's split-off energies were typically 5% under the measured ones (in Carrier and Wei, arXiv:cond-mat/0403409), while its gaps are usually too narrow, and its spin splittings have had only one test against measurement (Sakano et al., arXiv:1205.3005)."}, "notes": ["The bands, and so the gap, were made self-consistent with spin–orbit coupling, with no atom moved.", "Coordinates of k are in the reciprocal axes of the conventional cell.", "The remaining notes are on the crystal's structure and ground state.", "In a crystal of molecules, the gap in r²SCAN+rVV10 was typically 35 to 45% narrower than by G₀W₀ in our tests."], "structure": {"cell": {"a": 6.32, "b": 9.071, "c": 10.902, "beta": 95.68}, "sites": [["C", "2a", 0.0545, 0.0043, 0.298], ["C", "2a", 0.0785, 0.1471, 0.3704], ["C", "2a", 0.0884, 0.8405, 0.9362], ["C", "2a", 0.1414, 0.4118, 0.6813], ["C", "2a", 0.1463, 0.7462, 0.2784], ["C", "2a", 0.2351, 0.6315, 0.3744], ["C", "2a", 0.2302, 0.1781, 0.7891], ["C", "2a", 0.2369, 0.8948, 0.326], ["C", "2a", 0.2614, 0.9455, 0.9024], ["C", "2a", 0.3038, 0.8701, 0.4645], ["C", "2a", 0.3794, 0.7105, 0.472], ["C", "2a", 0.3969, 0.8743, 0.8107], ["C", "2a", 0.3963, 0, 0.0166], ["H", "2a", -0.0163, 0.812, 0.854], ["H", "2a", -0.0077, 0.8918, 1.0025], ["H", "2a", 0.0558, 0.7205, 0.6531], ["H", "2a", 0.0443, 0.03, 0.1993], ["H", "2a", 0.0901, 0.1271, 0.4697], ["H", "2a", 0.1709, 0.4102, 0.5838], ["H", "2a", 0.1596, 0.7402, 0.9772], ["H", "2a", 0.1903, 0.7146, 0.188], ["H", "2a", 0.1663, 0.884, 0.5172], ["H", "2a", 0.2206, 0.2071, 0.3498], ["H", "2a", 0.2856, 0.4497, 0.7354], ["H", "2a", 0.301, 0.8542, 0.7236], ["H", "2a", 0.2981, 0.0622, 0.0755], ["H", "2a", 0.3757, 0.9236, 0.2792], ["H", "2a", 0.3805, 0.6575, 0.5619], ["H", "2a", 0.4263, 0.9467, 0.5017], ["H", "2a", 0.4564, 0.7687, 0.8478], ["H", "2a", 0.464, 0.9053, 0.0687], ["H", "2a", 0.4596, 0.2028, 0.557], ["H", "2a", 0.4682, 0.443, 0.2068], ["H", "2a", 0.4757, 0.5707, 0.0088], ["O", "2a", 0.1353, 0.0674, 0.8438], ["O", "2a", 0.1917, 0.5017, 0.3729], ["O", "2a", 0.4222, 0.2012, 0.7968], ["N", "2a", 0.085, 0.2648, 0.7236]], "relaxed_in": "r²SCAN+rVV10", "starting_structure": "a measured one from the Crystallography Open Database"}, "values": {"r²SCAN_gap_without_the_coupling_eV": 3.59, "r²SCAN_gap_with_the_coupling_eV": 3.6, "valence_top_at": "near k = (0.46, 0, −0.46)", "conduction_bottom_at": "near k = (0.5, 0, −0.17)", "valence_spin_splitting_meV": 0, "valence_spin_splitting_coefficient_α_eV_Å": "under 0.05", "conduction_spin_splitting_meV": 0, "conduction_spin_splitting_coefficient_α_eV_Å": "under 0.05"}, "ground_state": {"method": "r²SCAN+rVV10", "program": "dft", "energy_above_hull_meV_per_atom": 122, "magnetic_order": "none"}, "notes_on_the_results": {"notes": ["Without the coupling, neither edge is a threefold level that lies clear of the other bands, so no split-off energy is given.", "Spins at the valence edge: the band's two branches lie within 1 meV of each other. Near the zone-boundary point k = (0.5, 0, −0.5) they have no splitting that is linear in k, or one with a coefficient under 0.05 eV Å.", "Spins at the conduction edge: the band's two branches lie within 1 meV of each other. Near the zone-boundary point k = (0.5, 0, 0) they have no splitting that is linear in k, or one with a coefficient under 0.05 eV Å.", "The remaining notes are on the crystal's structure and ground state.", "Its volume ends 6% smaller than in the measured structure from which it began. The calculation leaves out thermal and zero-point expansion."]}, "run_times": {"this_property": ["r²SCAN single point, 2 runs (76 atoms): 17 s (16 k-points) and 18 s (60 k-points) on 16 vCPUs.", "r²SCAN single point with band energies, 3 runs (76 atoms, 16 k-points): from 10 s (bands at 10 k-points) to 80 s (bands at 70 k-points) on 16 vCPUs, summing to 1.8 min.", "r²SCAN+SOC single point with band energies (76 atoms, 16 k-points, with a search for the band edges over many further k-points): 5.8 min on 16 vCPUs (Intel Xeon).", "Together these used 2.2 vCPU-hours."]}}